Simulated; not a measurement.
{"formula": "SrCa5O6", "space_group": "C2/m", "property": "point defect", "of": {"defect": "Ca on Sr's site"}, "method": {"name": "r²SCAN supercell at one k-point, searched from several starting structures in PBEsol, corrected for its size, and set against HSE06's band edges", "program": "VASP 6.6.1, with our DFT code for the band edges and the permittivity, and pydefect 0.10.1 for the correction", "known_error": "This sort of defect wasn't checked systematically, but donors' levels deeper than 0.1 eV were 0.4 eV from measured ones on average, and anion vacancies' 0.6 eV; formation energies were 0.5 eV off for Schottky and Frenkel pairs, nearly all in halides, and a like calculation of neutral oxygen vacancies was 0.8 eV off."}, "notes": ["Charges from +2 to −2 were calculated, in a supercell of 60 atoms whose images lie 9.7 Å apart. There, at one mean-value k-point, away from Γ, VASP relaxed 17 defect structures with PBEsol, and then, with r²SCAN, the best at each charge that the defect held. A relaxation stops, often at its first step in the second functional, once it is predicted to gain under 4 meV more in the first or 8 meV in the second, and that gain is counted. One that runs out of steps may have up to 50 meV left. The size correction (after Kumagai and Oba) uses a static permittivity of 15.3 to 15.6 by axis.", "O₂ is taken as no richer than at 1000 K and 1 bar, and all else is at 0 K.", "An electron that might trap itself beside it wasn't sought. Only the nearest neighbours are listed, so longer bonds may be left out. HSE06 often makes so wide a gap too narrow, by a few tenths of an eV or, in the widest, by over 2 eV, so levels may lie further from one edge or both than is given, and one just inside the true gap may be missed. The edges' error also passes into the formation energies of charged states, and of those with a shallow or localised carrier.", "The remaining notes are on the crystal's structure and ground state.", "The gap in r²SCAN is typically 20 to 30% too narrow, by our tests."], "caution": "Some of these results are doubtful; see the notes after them.", "values": {"host_band_gap_eV": 5.19, "stable_charges": [0], "transition_levels": [], "formation_energy_with_fermi_level_at_valence_band_top_eV": {"0": -0.17}, "formation_energy_with_fermi_level_in_mid_gap_eV": -0.17, "growth_for_these_energies": {"favours_the_defect": "most", "chemical_potentials_from_elements_at_0_K_eV": {"Ca": -0.49, "Sr": 0.0}, "in_equilibrium_with": ["the phases into which the crystal would decompose, in its place", "solid CaO from the Materials Project", "solid SrO from the Materials Project"]}}, "structure": {"cell": {"a": 5.954, "b": 10.314, "c": 5.949, "beta": 109.48}, "sites": [["Sr", "2a", 0, 0, 0], ["Ca", "2d", 0, 0.5, 0.5], ["Ca", "4g", 0, 0.3334, 0], ["Ca", "4h", 0, 0.1683, 0.5], ["O", "4i", 0.2582, 0, 0.7435], ["O", "8j", 0.2433, 0.3281, 0.7462]], "relaxed_in": "r²SCAN", "starting_structure": "a calculated one from the Alexandria database"}, "ground_state": {"method": "r²SCAN", "program": "our DFT code", "energy_above_hull_meV_per_atom": 19, "magnetic_order": "none"}, "notes_on_the_results": {"notes": ["Its formation energy is below zero at every Fermi level, so either the crystal takes up this defect in bulk, or a competing phase that would limit it isn't listed.", "Aligned by the mean electrostatic potential, HSE06's valence-band top lies 0.73 eV below r²SCAN's, and its conduction-band bottom 0.38 eV above r²SCAN's, whose gap is 4.09 eV with the supercell's settings. Unless it is said below, a deep level stays put while those edges move, so its depth changes by that edge's shift.", "At a charge of 0, it has 6 O at 2.42 Å, where Sr had 6 O at 2.50 Å. At a charge of +1 the defect has the localised hole. 78% of its orbital is on one O. The O's 6 bonds to Ca, of 2.40 to 2.43 Å, lengthen by 0.12 Å.", "These energies put the crystal 19 meV per atom above its competing phases of other formulas, which is within the functional's error, so it is taken as level with them, which narrows the chemical potentials' range or fixes them.", "The following capture's numbers are only for information, and aren't settled, since the energy of one of its two charges isn't. At a charge of +1 the defect can capture an electron from the conduction-band bottom, which frees 4.97 eV. The atoms then move, by 2.3 amu^½ Å in mass-weighted distance, and give 1.50 eV to phonons, so the emission peaks at 3.47 eV. Of that relaxation, 0.45 eV is the correction for the cell's size, mostly for the ions' polarisation beyond it. The motion and its forces are only those within the cell. By the forces that set off that motion, the phonons' mean energy is 50 meV, and so the Huang–Rhys factor is 30. That makes the band 0.65 eV wide at half its height in the cold, and 0.75 eV at 300 K. The two states' parabolas cross 2.0 eV up, which is the classical barrier to capture without light. Any error in HSE06's gap passes into these energies.", "A hole traps itself beside it by 0.22 eV, and in the perfect crystal by 0.29 eV, so the defect hardly binds it, and the energy and levels at a charge of +1 aren't counted.", "These numbers aren't settled, and are only for information. With the Fermi level at the valence-band top, the formation energy came out at 1.03 eV at a charge of +2 and −0.39 eV at +1. A localised carrier's energy is from an orbital of the distorted cell without it, and moves with its band edge from r²SCAN to HSE06. Counted from the valence-band top, the runs put the level (+1/0) at 0.22 eV."]}, "run_times": {"this_property": ["Our DFT code, r²SCAN single point (12 atoms, 60 k-points): 9 s on 4 vCPUs (AMD EPYC).", "Our DFT code, HSE06 single point with band energies (12 atoms, 36 k-points, bands at 1 k-point): 34 s on 16 vCPUs (AMD EPYC).", "Our DFT code, r²SCAN single point with band energies (12 atoms, 5×5×5 k-mesh, bands at 4 k-points): 13 s on 4 vCPUs (AMD EPYC).", "Our DFT code, r²SCAN DFPT Γ-point phonons, permittivity and Born charges with their ground state (12 atoms, 60 k-points, further k-points of its own for the field's response): 26 s on 16 vCPUs (AMD EPYC).", "pydefect, finite-size charge corrections, 16 runs: 2 to 4 s each on 4 vCPUs (AMD EPYC), summing to 48 s.", "Its runs, timed or not, include those on the perfect crystal, and any on an element, but not those behind its hull of competing phases."]}}